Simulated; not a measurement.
{"formula": "VPS4", "space_group": "P-1", "property": "refractive index and optical absorption", "method": {"name": "r²SCAN+rVV10 by independent particles, moved to HSE06's gap, without excitons, local fields, phonons or spin–orbit coupling", "program": "dft", "known_error": "We have no test on magnets, and in our tests on 54 other crystals with direct gaps over 1.2 eV, it missed the refractive index measured below the gap by 3% on average."}, "notes": ["In a magnet one shift for all transitions is crude, and those within an ion's own shell, which colour many such crystals, are missing. Local fields would lower the index and the absorption most for light polarised perpendicular to its layers. In our tests on four layered semiconductors, that index less the one within the layers was 0.2 to 0.6 too high, so a large birefringence may be half the real one, and a small one many times too small or of the wrong sign.", "HSE06 can open a false gap in a magnetic chalcogenide, pnictide or intermetallic compound of V, Cr, Fe, Co or Ni that is really a metal, or make a real gap far too wide: in one of our tests three times the measured one.", "The onsets share the error of HSE06's gap. In our tests on 44 magnetic insulators of 3d metals, HSE06 missed the measured gap, mostly an edge of absorption, by 0.7 eV on average, and was usually too wide.", "The remaining notes are on the crystal's structure and ground state.", "Without a U, the gap in r²SCAN+rVV10 of a compound with moments on an open d shell can be several times too narrow.", "r²SCAN+rVV10 can choose the wrong magnetic order, or give one to a crystal that really has none."], "structure": {"cell": {"a": 6.054, "b": 6.278, "c": 6.536, "alpha": 84.45, "beta": 88.09, "gamma": 79.04}, "sites": [["V", "2i", 0.2018, 0.1914, 0.0539], ["P", "2i", 0.3183, 0.7639, 0.8139], ["S", "2i", 0.0654, 0.033, 0.7535], ["S", "2i", 0.1135, 0.5375, 0.8003], ["S", "2i", 0.4016, 0.2668, 0.3576], ["S", "2i", 0.4175, 0.7923, 0.1079]], "relaxed_in": "r²SCAN+rVV10", "starting_structure": "a calculated one from the Alexandria database"}, "values": {"refractive_index_at_long_wavelengths": 2.54, "electronic_permittivity": 6.43, "refractive_index_at_589_nm": 2.7, "refractive_index_at_589_nm_by_polarisation": {"at 14° from c": 2.44, "at 5° from b": 2.72, "nearly perpendicular to the bc plane": 2.93}, "birefringence_at_long_wavelengths": 0.39, "birefringence_at_589_nm": 0.492, "abbe_number": null, "onset_of_direct_absorption_at_1_per_μm_eV": 2.64, "onset_above_band_gap_eV": 0.27, "onset_of_direct_absorption_at_10_per_μm_eV": 3.59, "direct_absorption_at_589_nm_per_μm": 0, "efficiency_of_an_ideal_solar_cell_0.5_μm_thick_by_direct_absorption_percent": 10.1}, "ground_state": {"method": "r²SCAN+rVV10", "program": "dft", "energy_above_hull_meV_per_atom": 19, "magnetic_order": "antiferromagnetic"}, "notes_on_the_results": {"notes": ["Every transition is moved up by 1.13 eV, which makes the least direct gap 2.43 eV, as in HSE06. The band gap in HSE06 is 2.37 eV, and without phonons nothing is absorbed between the two.", "The transition across r²SCAN+rVV10's least direct gap is forbidden or nearly so: its Kane energy 2|p|²/m is under 0.01 eV. The first transition at that point whose mean Kane energy is 1 eV or more lies 2.24 eV higher.", "Some polarisation reaches 1 per μm at 2.50 eV, and at 2.90 eV all of them do, a spread of 0.41 eV. The first polarisation lies at 36° from a and the last at 15° from c, 70° apart. In between, the strongest absorption falls back to 0.79 per μm, at 2.59 eV.", "Up to 9 eV, the mean ε₂, smoothed by 0.1 eV, has peaks of 8.7 at 5.2 eV and 8.5 at 6.0 eV.", "The mean index rises by 0.1707 from 656 to 486 nm, for an Abbe number of 10.0, which doesn't count, since the crystal absorbs at or near those wavelengths.", "Sunlight (AM1.5G) offers 7.9 mA/cm² above the band gap of 2.37 eV, of which a film 500 nm thick on a mirror, with no reflection at its front, absorbs 5.3 by direct transitions. With only the radiative loss of a perfect absorber with that gap, a film's efficiency would be 10.1%.", "The remaining notes are on the crystal's structure and ground state.", "The crystal lies 19 meV per atom above another structure of this formula, one built by analogy in space group C2/m."]}, "run_times": {"this_property": ["HSE06 single point with band energies (24 atoms, 18 k-points, bands at 8 k-points, spin-polarised): 49 s on 16 vCPUs (AMD EPYC).", "r²SCAN+rVV10 single point with independent-particle optics (24 atoms, 90 k-points, 197 bands, k·p interpolation between the k-points, spin-polarised): 2.0 min on 16 vCPUs (AMD EPYC).", "r²SCAN+rVV10 single point with independent-particle optics (24 atoms, 90 k-points, 1 k-point for the optics, 54 empty bands, spin-polarised): 1.9 min on 16 vCPUs (AMD EPYC).", "Together these used 75 vCPU-minutes."]}}